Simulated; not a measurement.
{"formula": "Sc4RuZn3", "space_group": "P4/mmm", "property": "electric field gradients and quadrupole couplings", "method": {"name": "r²SCAN", "program": "dft", "known_error": "In our tests on 74 crystals, 83 quadrupole couplings of various elements lay typically 10% from the measured ones, and within 25% four times in five, though small ones can be far off."}, "notes": ["The gradients are for atoms at rest. Vzz is the tensor's principal value of largest size. A coupling is the size of eQVzz/h, for the isotope's tabulated quadrupole moment Q (Stone, IAEA, INDC(NDS)-0833, 2021). A site's number counts its element's sites in the structure's order."], "caution": "Some of these results are doubtful; see the notes after them.", "structure": {"cell": {"a": 3.294, "c": 13.246}, "sites": [["Sc", "2g", 0, 0, 0.1137], ["Sc", "2g", 0, 0, 0.3722], ["Ru", "1c", 0.5, 0.5, 0], ["Zn", "1d", 0.5, 0.5, 0.5], ["Zn", "2h", 0.5, 0.5, 0.2447]], "relaxed_in": "r²SCAN", "starting_structure": "a calculated one from the Alexandria database"}, "values": {"sites": {"Sc1": {"Vzz_1e21_V_per_m2": 0.1, "asymmetry": 0.0, "Vzz_axis": "along c (towards a neighbouring Sc)", "isotope": "45Sc", "quadrupole_coupling_size_MHz": 0.545, "highest_NQR_line_MHz": 0.117}, "Sc2": {"Vzz_1e21_V_per_m2": -0.17, "asymmetry": 0.0, "Vzz_axis": "along c", "isotope": "45Sc", "quadrupole_coupling_size_MHz": 0.9, "highest_NQR_line_MHz": 0.193}, "Ru": {"Vzz_1e21_V_per_m2": 5.39, "asymmetry": 0.0, "isotope": "101Ru", "quadrupole_coupling_size_MHz": 60.0, "highest_NQR_line_MHz": 18.0}, "Zn1": {"Vzz_1e21_V_per_m2": -0.06, "asymmetry": 0.0, "isotope": "67Zn", "quadrupole_coupling_size_MHz": 0.192, "highest_NQR_line_MHz": 0.057}, "Zn2": {"Vzz_1e21_V_per_m2": -0.32, "asymmetry": 0.0, "isotope": "67Zn", "quadrupole_coupling_size_MHz": 0.935, "highest_NQR_line_MHz": 0.281}}}, "ground_state": {"method": "r²SCAN", "program": "dft", "energy_above_hull_meV_per_atom": 2, "magnetic_order": "none"}, "notes_on_the_results": {"notes": ["At Sc2, a coarser mesh of k-points changes the gradient by 6%.", "At Ru, Zn1 and Zn2, a coarser mesh of k-points may change the gradient by up to a quarter, or by 0.04 × 10²¹ V/m² where it is small."]}, "run_times": {"this_property": ["r²SCAN single point with electric field gradients (8 atoms, 2,704 k-points): 17 s on 16 vCPUs (AMD EPYC).", "r²SCAN single point with electric field gradients (8 atoms, 1,350 k-points): 29 s on 4 vCPUs (AMD EPYC).", "Together these used 6.5 vCPU-minutes."]}}